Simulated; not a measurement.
{"formula": "HfRuP", "space_group": "P-62m", "property": "phonon spectrum", "method": {"name": "harmonic phonons by finite displacements in r²SCAN", "program": "The DFT code for the forces and phonopy 4.13 for the interpolation, with our own scripts for the force constants and sums", "known_error": "In our tests on crystals that r²SCAN makes metals without moments, the entropy at 298 K was typically 2% from the measured one and at worst 13% too low (13 crystals), the highest optical frequency at Γ, without any longitudinal shift, typically 4% and at worst 14% (14), and the zone's boundary wasn't tested."}, "notes": ["The force constants are from frozen waves at 6 distinct wavevectors, on a superlattice that is at least 12 Å across.", "The electrons are smeared by 0.15 eV, which weakens any anomaly that comes from the Fermi surface.", "The sums over the modes are given whether or not the crystal survives to each temperature, and leave out anharmonicity, thermal expansion and the electrons' part.", "The k-points can move a metal's low modes far: in our tests a denser mesh raised one by half in one metal, and made a large imaginary one real in another.", "An instability that the Fermi surface causes between the calculated wavevectors could be missed, as could a weak one to a uniform strain.", "The Debye temperature is that of a Debye spectrum with the same mean frequency, and can lie far from the usual one, which rests on the sound waves.", "The dispersion's lines are in the reciprocal axes of the conventional cell, and run from Γ up to the wave that doubles the primitive cell. A point with * is interpolated, which is least sure for the lowest branches, and can make a real mode imaginary.", "The values leave out spin–orbit coupling."], "caution": "The crystal's structure or ground state is in some doubt; see the notes after the results.", "structure": {"cell": {"a": 6.396, "c": 3.781}, "sites": [["Hf", "3f", 0.4166, 0, 0], ["Ru", "3g", 0.7536, 0, 0.5], ["P", "1a", 0, 0, 0], ["P", "2d", "1/3", "2/3", 0.5]], "relaxed_in": "r²SCAN", "starting_structure": "a calculated one from the Materials Project"}, "values": {"has_imaginary_modes": false, "highest_frequency_cm-1": 378, "optical_frequencies_at_gamma_cm-1": [75, 75, 82, 102, 102, 128, 128, 131, 131, 143, 143, 188, 216, 216, 255, 298, 298, 320, 330, 350, 350, 354, 363, 363], "frequencies_at_zone_boundary_cm-1": {"M": [49, 65, 81, 82, 88, 93, 104, 114, 117, 123, 124, 137, 149, 166, 180, 197, 214, 237, 274, 290, 327, 334, 344, 348, 349, 350, 366], "L": [83, 89, 93, 100, 103, 110, 110, 120, 121, 127, 134, 143, 147, 155, 182, 204, 214, 230, 309, 316, 346, 358, 359, 361, 363, 371, 375], "A": [91, 91, 104, 104, 105, 110, 110, 117, 117, 117, 129, 145, 145, 173, 181, 219, 219, 247, 304, 304, 348, 348, 364, 364, 371, 371, 373]}, "dispersion_cm-1": {"(ζ, 0, 0)": {"ζ = 0": [0, 0, 0, 75, 75, 82, 102, 102, 128, 128, 131, 131, 143, 143, 188, 216, 216, 255, 298, 298, 320, 330, 350, 350, 354, 363, 363], "ζ = 1/4*": [41, 47, 69, 70, 77, 96, 100, 104, 121, 126, 129, 135, 144, 157, 178, 207, 217, 248, 287, 294, 324, 332, 346, 346, 352, 360, 365], "ζ = 1/2": [49, 65, 81, 82, 88, 93, 104, 114, 117, 123, 124, 137, 149, 166, 180, 197, 214, 237, 274, 290, 327, 334, 344, 348, 349, 350, 366]}, "(ζ, ζ, 0)": {"ζ = 0": [0, 0, 0, 75, 75, 82, 102, 102, 128, 128, 131, 131, 143, 143, 188, 216, 216, 255, 298, 298, 320, 330, 350, 350, 354, 363, 363], "ζ = 1/3*": [55, 55, 88, 88, 92, 97, 102, 102, 123, 126, 126, 133, 161, 161, 166, 208, 208, 238, 279, 279, 332, 332, 343, 347, 353, 353, 357], "ζ = 1/2": [49, 65, 81, 82, 88, 93, 104, 114, 117, 123, 124, 137, 149, 166, 180, 197, 214, 237, 274, 290, 327, 334, 344, 348, 349, 350, 366]}, "(0, 0, ζ)": {"ζ = 0": [0, 0, 0, 75, 75, 82, 102, 102, 128, 128, 131, 131, 143, 143, 188, 216, 216, 255, 298, 298, 320, 330, 350, 350, 354, 363, 363], "ζ = 1/4": [56, 56, 99, 103, 103, 107, 109, 109, 125, 125, 127, 138, 138, 145, 176, 218, 218, 243, 296, 296, 339, 344, 349, 349, 366, 366, 367], "ζ = 1/2": [91, 91, 104, 104, 105, 110, 110, 117, 117, 117, 129, 145, 145, 173, 181, 219, 219, 247, 304, 304, 348, 348, 364, 364, 371, 371, 373]}}, "density_of_states": {"bin_width_cm-1": 20, "percent_of_modes": [0, 0, 2, 4, 11, 13, 11, 9, 4, 1, 7, 3, 1, 0, 4, 3, 3, 13, 9]}, "mean_frequency_cm-1": 202, "mean_frequency_by_element_cm-1": {"Hf": 120, "Ru": 163, "P": 323}, "debye_temperature_of_the_mean_frequency_K": 388, "widest_gap_cm-1": 19, "branch_groups": [{"branches": 15, "range_cm-1": [0, 188], "kinetic_energy_percent": {"Hf": 57, "Ru": 38}}, {"branches": 2, "range_cm-1": [197, 219], "kinetic_energy_percent": {"Ru": 93}}, {"branches": 1, "range_cm-1": [226, 255], "kinetic_energy_percent": {"Ru": 92}}, {"branches": 9, "range_cm-1": [274, 378], "kinetic_energy_percent": {"P": 91}}], "zero_point_energy_meV_per_atom": 37.6, "vibrational_free_energy_meV_per_atom": {"50 K": 37, "100 K": 34, "200 K": 17, "298 K": -10, "600 K": -135, "1000 K": -358}, "vibrational_entropy_J_per_K_mol_atoms": {"50 K": 3.0, "100 K": 10.0, "200 K": 22.0, "298 K": 30.6, "600 K": 47.2, "1000 K": 59.7}, "isochoric_heat_capacity_J_per_K_mol_atoms": {"50 K": 6.5, "100 K": 13.8, "200 K": 20.4, "298 K": 22.7, "600 K": 24.3, "1000 K": 24.7}, "isochoric_specific_heat_at_298_K_J_per_g_K": 0.219, "mean_on_site_force_constant_N_per_m": {"Hf": 177, "Ru": 186, "P": 199}, "rms_displacement_along_one_axis_at_298_K_Å": {"Hf": 0.063, "Ru": 0.075, "P": 0.067}, "rms_displacement_along_one_axis_at_0_K_Å": {"Hf": 0.03, "Ru": 0.036, "P": 0.044}, "rms_displacement_by_axis_at_298_K_Å": {"Hf": {"c": 0.065, "perpendicular to c": 0.063}, "Ru": {"c": 0.1, "perpendicular to c": 0.059}, "P": {"c": 0.063, "perpendicular to c": 0.069}}}, "ground_state": {"method": "r²SCAN", "program": "dft", "energy_above_hull_meV_per_atom": 14, "magnetic_order": "none"}, "notes_on_the_results": {"notes": ["The zone's boundary is listed only where a wave doubles the cell. The softest mode there has 89% of its kinetic energy on Ru and 11% on Hf, and moves the atoms mostly along c. Ru moves furthest.", "The remaining notes are on the crystal's structure and ground state.", "The crystal lies 14 meV per atom above another structure of this formula, one built by analogy with a form of ZrRuP, in space group Pnma."]}, "run_times": {"this_property": ["r²SCAN single point (9 atoms, 1,024 k-points): 36 s on 4 vCPUs (AMD EPYC).", "r²SCAN single point, 39 runs: from 31 s (9 atoms, 1,024 k-points) to 4.4 min (36 atoms, 256 k-points) on 16 vCPUs (AMD EPYC), summing to 75 min.", "phonopy, phonon spectrum and thermal properties from given force constants (9 atoms): 1 s on 4 vCPUs (AMD EPYC).", "phonopy, phonon density of states from given force constants (9 atoms): 1 s on 4 vCPUs (AMD EPYC).", "phonopy, phonon dispersion from given force constants (9 atoms): 2 s on 4 vCPUs (AMD EPYC).", "Together these used 20 vCPU-hours."]}}